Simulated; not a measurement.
{"formula": "NaCuScCl6", "space_group": "C2", "property": "electric field gradients and quadrupole couplings", "method": {"name": "r²SCAN+U (U = 3 eV on Cu)", "program": "dft", "known_error": "In our tests on 74 crystals, none a known magnet or with a U, 83 quadrupole couplings lay typically 10% from the measured ones, but small ones can be far off, and in four salts with nearly degenerate d orbitals Fe's Mössbauer splittings were mostly 1.6 to 3 times too large."}, "notes": ["The gradients are for atoms at rest. Vzz is the tensor's principal value of largest size. A coupling is the size of eQVzz/h, for the isotope's tabulated quadrupole moment Q (Stone, IAEA, INDC(NDS)-0833, 2021). A site's number counts its element's sites in the structure's order.", "The gradients are those of the magnetic state, whose order, uneven filling of the orbitals or slight distortion can give a site a gradient or an asymmetry that the structure's symmetry forbids. Where it makes a site's atoms differ, the largest is given. An NQR line leaves out the hyperfine field of that order, which would split it.", "The remaining notes are on the crystal's structure and ground state.", "In our tests on five chlorides and bromides, the gap in r²SCAN with a U was up to 1.5 eV too narrow.", "r²SCAN+U can choose the wrong magnetic order, or give one to a crystal that really has none.", "With a U, an order of the d orbitals can distort a crystal far more than it really does."], "caution": "Some of these results are doubtful; see the notes after them.", "values": {"sites": {"Na": {"Vzz_1e21_V_per_m2": -0.23, "asymmetry": 0.99, "isotope": "23Na", "quadrupole_coupling_size_MHz": 0.579, "highest_NQR_line_MHz": 0.333}, "Cu": {"Vzz_1e21_V_per_m2": -17.9, "asymmetry": 0.0, "Vzz_axis": "at 86° to its shortest bond (to Cl)", "isotope": "63Cu", "quadrupole_coupling_size_MHz": 95.3, "highest_NQR_line_MHz": 47.7}, "Sc": {"Vzz_1e21_V_per_m2": 2.11, "asymmetry": 0.41, "isotope": "45Sc", "quadrupole_coupling_size_MHz": 11.2, "highest_NQR_line_MHz": 2.37}, "Cl1": {"Vzz_1e21_V_per_m2": 9.74, "asymmetry": 0.88, "isotope": "35Cl", "quadrupole_coupling_size_MHz": 19.2, "highest_NQR_line_MHz": 10.8}, "Cl2": {"Vzz_1e21_V_per_m2": -4.18, "asymmetry": 0.91, "isotope": "35Cl", "quadrupole_coupling_size_MHz": 8.25, "highest_NQR_line_MHz": 4.66}, "Cl3": {"Vzz_1e21_V_per_m2": -11.1, "asymmetry": 0.76, "isotope": "35Cl", "quadrupole_coupling_size_MHz": 22.0, "highest_NQR_line_MHz": 12.0}}}, "structure": {"cell": {"a": 6.579, "b": 10.613, "c": 6.193, "beta": 93.37}, "sites": [["Na", "2a", 0, 0, 0], ["Cu", "2b", 0, 0.3277, 0.5], ["Sc", "2b", 0, 0.6706, 0.5], ["Cl", "4c", 0.1309, 0.4857, 0.7274], ["Cl", "4c", 0.1704, 0.8147, 0.7509], ["Cl", "4c", 0.1763, 0.1745, 0.7053]], "relaxed_in": "r²SCAN+U (U = 3 eV on Cu)", "starting_structure": "a calculated one from the Alexandria database"}, "ground_state": {"method": "r²SCAN+U", "program": "dft", "energy_above_hull_meV_per_atom": 23, "magnetic_order": "antiferromagnetic", "kind_of_order_is_decided_in_this_method": false}, "notes_on_the_results": {"notes": ["By Löwdin's projections, Cu's d orbitals hold 9.39 electrons, and dxy + dx²−y² − (dxz + dyz)/2 − dz² is −0.57, with z along the axis of Vzz. These counts move charge from anions to cations, so they compare only between sites with like neighbours, and to about 0.03 electron. A positive imbalance makes Vzz more positive, but uneven p orbitals, which aren't counted, often outweigh it.", "Where the asymmetry is near 1, Vzz's sign and axis say little.", "The remaining notes are on the crystal's structure and ground state.", "The crystal's relaxation began in space group P312 with 9 atoms in the primitive cell, and didn't keep that symmetry.", "The magnetic order is undecided, since the lowest states are too close to rank with confidence.", "The gap depends on the order: in r²SCAN+U and on the same k-points, another state, with a net moment of 1.0 μB per formula unit, has a gap that is 0.12 eV narrower.", "The electrons with a U may settle in several states, and this is the lowest that a search found in this cell."]}, "run_times": {"this_property": ["r²SCAN+U single point with electric field gradients (18 atoms, 96 k-points, spin-polarised): 41 s on 16 vCPUs (Intel Xeon).", "r²SCAN+U single point (18 atoms, 96 k-points, spin-polarised): 55 s on 16 vCPUs (Intel Xeon).", "Together these used 26 vCPU-minutes."]}}